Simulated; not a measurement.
{"formula": "TiAuIn", "space_group": "P6_3/mmc", "property": "optical response and colour of a metal", "method": {"name": "r²SCAN", "program": "dft", "known_error": "In our tests on 21 metals, its reflectance near 633 nm missed the measured one by 4 percentage points in the median, but by 19 to 28 in copper, TiN and AuAl₂, and in an earlier test by 38 in VN."}, "notes": ["The spectrum is that of independent particles, without local fields or spin–orbit coupling. The free electrons' damping isn't calculated, but taken as 0.1 eV. The transitions between bands are smeared by 0.1 eV, and their lifetimes, which would smooth peaks and dips, are left out.", "A reflectance is a flat surface's at normal incidence, and the colour is that of its mirror reflection in daylight. They and ε are means over polarisations. The film is free-standing and has that mean ε, and the sunlight is AM1.5G. The sphere is far smaller than the wavelength, and a value for a range is a mean over photon energy. The dip is the lowest clear local minimum from 390 to 750 nm, and its place is only rough.", "The lowest plasmon is taken as the first energy at which ε₁ rises through zero with an ε₂ under 2, or under 5 if that zero is sharp. The strongest peak of energy loss can lie far higher. Over 8 eV ε₁ often grazes zero, so the plasmon can be many eV wide, and another zero could have counted. Its energy hasn't been tested against measurement.", "The remaining notes are on the crystal's structure and ground state.", "r²SCAN can give a metal moments that are too large, or that the real one lacks, and can choose the wrong order."], "caution": "Some of these results are doubtful; see the notes after them.", "structure": {"cell": {"a": 4.663, "c": 5.998}, "sites": [["Ti", "2a", 0, 0, 0], ["Au", "2c", "1/3", "2/3", 0.25], ["In", "2d", "1/3", "2/3", 0.75]], "relaxed_in": "r²SCAN", "starting_structure": "a calculated one from the Alexandria database"}, "values": {"unscreened_plasma_energy_of_free_electrons_eV": 3.11, "polarisation_of_plasmon_and_onset": "along c", "lowest_plasmon_eV": 11.89, "interband_onset_eV": null, "reflectance_percent": {"450 nm": 46, "550 nm": 50, "633 nm": 53, "650 nm": 54}, "permittivity_at_633_nm": {"ε1": 2.7, "ε2": 21}, "dip_in_reflectance": {"wavelength_nm": 420, "reflectance_percent": 43}, "interband_ε2": {"0.5 eV": 35, "0.75 eV": 32, "1 eV": 26, "1.25 eV": 25, "1.5 eV": 23, "2 eV": 20, "3 eV": 14, "5 eV": 8.5}, "colour_CIELAB": {"L*": 76, "a*": 0, "b*": 4, "C*": 4}, "sunlight_absorbed_by_an_opaque_piece_percent": 47, "daylight_through_a_10_nm_film_percent": 24, "width_of_hyperbolic_range_eV": null, "absorption_of_a_small_sphere_in_water_um2_per_um3": {"400 to 700 nm": 14, "700 to 1350 nm": 4.9}, "mean_interband_ε2_from_800_to_2500_nm": 28}, "ground_state": {"method": "r²SCAN", "program": "dft", "energy_above_hull_meV_per_atom": 46, "magnetic_order": "antiferromagnetic"}, "notes_on_the_results": {"notes": ["The free electrons' plasma energy is 3.11 eV (2.7 across c and 3.9 along c). The plasmon is given for light polarised along c, where the crystal conducts best. That polarisation's ε₁ first rises through zero at 1.08 eV, but with an ε₂ of 24 that is too damped to count as a plasmon. The lowest zero that is sharp, or has little loss, is the plasmon at 11.89 eV.", "For light polarised along c, the ε₂ of the transitions between bands is already over 1 at 0.3 eV, the lowest energy that is looked at, so no onset is given. A clear window, in which it stays under 1 just above the plasmon, is looked for only where the plasmon lies under 5 eV.", "At 633 nm, by axis, ε is 4.9 + 23i across c and −1.7 + 19i along c. Depending on the polarisation, the reflectance runs from 51 to 54%, a contrast of 3 points.", "The absorption of a small sphere of it in water has no strong, clear peak between 0.5 and 5 eV, but rises to 61 μm² per μm³ by 5 eV. The sphere's plasmon needs ε₁ near −3.5 and a small ε₂.", "From 0.3 eV, the lowest energy that is looked at, to 1.08 eV, ε₁ is negative for one polarisation and positive for another, and that is the widest of several such stretches. But to count as hyperbolic it has to be larger in size than ε₂ in both, and no such range is 0.05 eV wide. Within that stretch it comes nearest at 0.53 eV, where ε is 5.8 + 40i across c and −38 + 39i along c.", "r²SCAN puts the filled d bands of Au too high, so any transitions from them begin too low, in a true metal by some tenths of an eV. These are the figures of the magnetic order that is given, and can change much with that order. The plasma energy and colour can be far off if the moments are false. Its magnetic order, with its orbitals, has less symmetry than the structure, and so adds to any difference between polarisations. Domains, or warmth, would average that part out.", "The order of its spins splits polarisations that the structure makes alike, so its contrast between polarisations and any hyperbolic range may owe something to that order, and aren't given as values.", "The remaining notes are on the crystal's structure and ground state.", "Another structure of this formula, one built by analogy with a form of ZrAuIn, in space group F-43m, lies 42 meV per atom below the crystal.", "In its magnetic order, a distortion strains the crystal by up to 1.3% and shifts atoms by up to 0.05 Å, which is averaged out in the structure that is given."]}, "run_times": {"this_property": ["r²SCAN single point with independent-particle optics (12 atoms, 400 k-points, 200-point k-mesh for the optics, 176 bands, k·p interpolation between the k-points, spin-polarised): 2.9 min on 16 vCPUs (Intel Xeon)."]}}